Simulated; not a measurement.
{"material": "amorphous SiO₂/largely crystalline HfO₂ with an oxide layer of 50% Ba and 50% Mg, at 10.9×10¹⁴ cations/cm²", "family": "thinner and thicker dipole layers between amorphous silica and largely crystalline hafnia", "design": {"dopant": "Ba", "codopant": "Mg", "share": 50, "cations": 12}, "added_cations_1e14_per_cm2": {"Ba": 5.44, "Mg": 5.44}, "method": "Learned potentials made this structure. NEP89 quenched the two films, and PET-MAD relaxed them, and then, with every mass set to 25 u, melted the middle of the stack at 5000 K, held it at 3200 K for 4.5 ps, cooled it to 1400 K in 9 ps and then to 100 K, and relaxed it. r²SCAN at 500 eV (PAW, Γ point, dipole correction) then relaxed it for up to 12 steps, towards 0.12 eV/Å. Atoms tagged 0 stayed where the potentials put them, and those tagged 2 moved as one body. The undoped stacks' and crystalline oxides' values were calculated beforehand in the DFT code, with the same PAW files. A threshold shift is the vacuum step of a blank, which is the same stack with a layer of HfO₂, less this stack's. The blank's layer has as many cations as this one. What HSE06 adds to the blank is taken from a blank with eight. No cell was tested for whether bonds still join the silica to the hafnia.", "check_against_measurements": "At this dose the method failed its check. With La, Al and Y, mean shifts from the blank were 0.37 V off, where predicting no shift gives 0.29, though the three came out in the measured order. From the stack with no layer, which wasn't the check's zero, they were 0.20 V off. The measured values were interpolated or scaled from other doses, and the other elements and quantities are unchecked at this one. No measured shift was compared for Ba. Measured with Mg alone, in other stacks: −0.2 V (Ritzenthaler et al., ICICDT 2015) and −0.5 V (Sato et al., VLSI Symposium 2008), both at unknown doses.", "limits": "There is no silicon channel, gate metal or fixed charge, and the layer was put at the interface by hand. The potentials have no explicit long-range electrostatics. PET-MAD's energies favour large dipoles more than r²SCAN's do, so it probably exaggerates differences between layers. The slab's free faces can set its gap. The melt's height is fixed by an assumed volume for each oxide, which the added thickness mostly repeats.", "note": "This is one small glass. Its step scatters from glass to glass by 0.6 to 1.2 V, depending on the layer, so only the mean of many is a prediction. A state's shares are as the DFT code divides it among the atoms, and another division would give other shares.", "zero_of_the_shifts": "The blank only adds HfO₂ to HfO₂, which should shift nothing, yet its vacuum step lies 0.41 ± 0.05 V from that of the stack with no layer, for an unknown cause. So the zero of these shifts is unsure by about that much, and those from the blank were mostly more negative than the measured ones.", "threshold_shift_of_all_cells_V": {"mean": -1.386, "standard_error": 0.094, "cells": 127, "mean_from_the_stack_with_no_layer": -0.976}, "r2SCAN": {"vacuum_step_hafnia_less_silica_eV": -1.36, "slab_gap_eV": 3.813, "highest_filled_state_shares": {"Si": 0.0, "O": 0.92, "Hf": 0.01, "Ba": 0.03, "Mg": 0.03}, "lowest_empty_state_shares": {"Si": 0.02, "O": 0.5, "Hf": 0.08, "Ba": 0.32, "Mg": 0.08}, "threshold_shift_V": -0.223, "largest_force_left_eV_per_angstrom": 0.12, "dopants": {"Ba": {"effective_coordination_number": 5.43, "oxygen_bond_angstrom": 2.678, "share_of_its_oxygens_on_Si": 0.63, "share_of_its_oxygens_on_Hf": 0.41}, "Mg": {"effective_coordination_number": 4.8, "oxygen_bond_angstrom": 2.067, "share_of_its_oxygens_on_Si": 0.09, "share_of_its_oxygens_on_Hf": 0.87}}, "Si_O_Si_bridges": 43, "oxygens_on_one_Si": 10, "O_O_bonds": 0}, "structure_from_the_learned_potentials": {"cell_angstrom": [10.5, 10.5, 30.0], "elements": "Si Si O O O O O Si O O Si O O O Si O O O Si O O Si Si O O O O Si O O O O Si O Si O Si O Si O O O O O Si O Si Si Si O O Si Si O O O O O O Si O O O O O Si O Si Si O Si O O O O Hf O Hf Hf Hf O O O O O O Hf Hf Hf O O O Hf Hf Hf O O O O O Hf O O O O Hf Hf O O Hf O Hf O O O Hf Hf O O O Hf Hf O O Hf O Hf Hf O Hf O Hf O O O O O O O O O O O O Ba Mg O O Ba O O Mg Ba Mg O O O Mg Ba Ba Ba O O Mg O O Mg O", "tags": "000111010100000011001001000110110001111011011111100000000101101100010110222122122112112112122112112122221111222212121212121111222122111111112222111111111111111111111111", "positions_angstrom": [[7.484, 8.54, 6.231], [7.099, 0.85, 6.22], [1.597, 6.34, 5.889], [6.182, 0.572, 12.634], [5.481, 4.559, 12.126], [8.457, 0.475, 11.487], [4.735, 9.194, 8.898], [2.398, 7.378, 11.313], [6.748, 2.186, 5.354], [0.4, 0.552, 10.978], [2.865, 2.581, 6.356], [6.34, 3.605, 7.464], [8.898, 7.745, 6.278], [1.711, 3.65, 5.92], [1.023, 4.974, 6.531], [5.766, 0.5, 7.12], [3.592, 6.351, 11.726], [10.028, 2.933, 11.432], [5.43, 6.338, 5.995], [4.28, 2.982, 5.716], [6.908, 2.534, 11.009], [6.027, 9.98, 8.37], [9.657, 0.68, 8.05], [9.935, 5.034, 10.051], [5.428, 6.012, 7.61], [2.886, 7.628, 7.846], [1.308, 4.886, 8.133], [3.878, 4.7, 11.712], [1.454, 6.525, 10.342], [9.919, 5.189, 6.339], [6.584, 0.155, 9.782], [10.466, 5.254, 12.778], [6.574, 5.019, 8.247], [10.076, 2.051, 8.844], [5.82, 3.424, 5.923], [1.819, 2.554, 10.239], [6.928, 0.936, 11.164], [4.113, 2.438, 17.616], [1.742, 8.674, 14.24], [6.456, 7.503, 5.565], [4.233, 1.585, 10.159], [8.1, 4.71, 11.925], [7.07, 8.876, 7.779], [1.746, 7.922, 12.702], [6.738, 4.123, 11.235], [6.559, 4.842, 9.812], [9.711, 4.55, 11.585], [6.622, 0.951, 14.27], [9.594, 10.01, 10.759], [3.097, 2.569, 7.956], [2.08, 8.963, 5.76], [1.762, 10.338, 6.59], [2.645, 7.499, 6.241], [8.332, 1.097, 7.24], [2.472, 10.2, 8.034], [7.482, 9.965, 5.42], [10.321, 6.966, 8.29], [2.766, 8.693, 10.363], [4.007, 6.961, 5.552], [0.556, 5.855, 9.221], [7.152, 2.51, 14.203], [2.395, 1.121, 5.836], [9.412, 10.014, 9.143], [3.738, 4.202, 10.141], [0.201, 0.15, 6.92], [9.241, 6.435, 7.168], [7.943, 5.784, 7.86], [0.325, 2.062, 10.295], [3.154, 8.936, 8.768], [9.642, 8.636, 11.49], [3.316, 2.722, 9.557], [5.884, 4.93, 5.267], [5.64, 4.087, 22.716], [5.642, 7.588, 22.71], [8.167, 0.594, 22.91], [0.191, 7.566, 20.593], [8.164, 7.592, 22.907], [4.383, 0.587, 24.294], [5.674, 0.581, 20.61], [9.633, 4.09, 24.306], [2.913, 7.584, 22.901], [3.942, 9.881, 17.785], [6.281, 4.986, 16.348], [0.392, 0.6, 22.712], [1.368, 7.92, 18.823], [1.482, 5.9, 20.841], [4.384, 4.085, 24.299], [8.813, 0.53, 16.802], [2.823, 9.32, 19.353], [5.673, 2.339, 24.673], [10.422, 1.267, 16.154], [0.389, 4.088, 22.722], [9.633, 7.591, 24.294], [7.978, 5.78, 19.566], [0.167, 4.039, 20.576], [3.234, 2.333, 24.728], [1.564, 9.269, 21.087], [1.554, 2.413, 21.078], [0.425, 9.342, 24.656], [6.55, 0.15, 18.816], [1.801, 9.338, 23.189], [0.391, 7.586, 22.712], [2.917, 0.591, 22.903], [3.234, 9.335, 24.714], [9.374, 5.778, 21.004], [0.226, 0.702, 20.509], [5.381, 3.853, 20.624], [6.478, 5.859, 21.056], [8.483, 5.846, 24.727], [9.636, 0.592, 24.297], [5.644, 0.598, 22.714], [1.797, 2.338, 23.202], [1.645, 10.277, 13.987], [5.672, 9.339, 24.661], [4.344, 9.524, 20.697], [7.049, 5.84, 23.199], [7.54, 3.63, 15.842], [8.164, 4.091, 22.919], [4.374, 2.061, 20.44], [3.234, 5.84, 24.725], [5.444, 7.728, 20.583], [7.052, 9.342, 23.198], [6.589, 4.168, 19.078], [1.714, 0.592, 19.091], [8.168, 9.218, 19.221], [6.855, 2.282, 21.027], [4.382, 7.585, 24.289], [1.797, 5.835, 23.201], [8.486, 9.341, 24.725], [2.393, 5.864, 18.664], [0.423, 5.842, 24.673], [7.049, 2.342, 23.204], [9.574, 2.362, 20.677], [3.563, 5.655, 17.093], [3.853, 7.36, 19.405], [9.376, 4.2, 15.771], [3.86, 4.56, 19.591], [6.886, 9.276, 21.046], [6.747, 7.55, 19.043], [1.336, 3.947, 18.842], [8.485, 2.34, 24.733], [5.673, 5.839, 24.666], [0.425, 2.337, 24.676], [2.913, 4.087, 22.916], [2.009, 5.521, 14.704], [10.414, 4.341, 17.418], [7.964, 0.154, 14.817], [9.285, 7.331, 19.022], [9.062, 7.314, 13.418], [8.834, 9.069, 17.223], [7.484, 2.103, 17.157], [8.09, 2.481, 19.297], [10.016, 1.472, 13.65], [4.89, 4.268, 17.627], [3.081, 8.159, 14.966], [9.176, 0.638, 18.851], [0.44, 8.063, 15.057], [10.481, 7.722, 17.213], [3.409, 0.717, 12.229], [2.455, 0.887, 16.358], [5.001, 7.714, 16.613], [0.872, 5.971, 17.2], [5.388, 0.68, 15.268], [5.389, 0.96, 17.337], [3.023, 3.914, 12.802], [9.171, 4.254, 18.907], [2.809, 2.578, 19.354], [9.589, 9.366, 20.638]]}, "structure_after_r2SCAN": {"cell_angstrom": [10.5, 10.5, 30.0], "elements": "Si Si O O O O O Si O O Si O O O Si O O O Si O O Si Si O O O O Si O O O O Si O Si O Si O Si O O O O O Si O Si Si Si O O Si Si O O O O O O Si O O O O O Si O Si Si O Si O O O O Hf O Hf Hf Hf O O O O O O Hf Hf Hf O O O Hf Hf Hf O O O O O Hf O O O O Hf Hf O O Hf O Hf O O O Hf Hf O O O Hf Hf O O Hf O Hf Hf O Hf O Hf O O O O O O O O O O O O Ba Mg O O Ba O O Mg Ba Mg O O O Mg Ba Ba Ba O O Mg O O Mg O", "tags": "000111010100000011001001000110110001111011011111100000000101101100010110222122122112112112122112112122221111222212121212121111222122111111112222111111111111111111111111", "positions_angstrom": [[7.484, 8.54, 6.231], [7.099, 0.85, 6.22], [1.597, 6.34, 5.889], [6.067, 0.372, 12.405], [5.473, 4.518, 12.115], [8.438, 0.48, 11.436], [4.735, 9.194, 8.898], [2.404, 7.306, 11.251], [6.748, 2.186, 5.354], [0.393, 0.573, 10.961], [2.865, 2.581, 6.356], [6.34, 3.605, 7.464], [8.898, 7.745, 6.278], [1.711, 3.65, 5.92], [1.023, 4.974, 6.531], [5.766, 0.5, 7.12], [3.593, 6.282, 11.721], [10.054, 2.965, 11.401], [5.43, 6.338, 5.995], [4.28, 2.982, 5.716], [6.875, 2.506, 10.978], [6.027, 9.98, 8.37], [9.657, 0.68, 8.05], [9.863, 5.049, 10.005], [5.428, 6.012, 7.61], [2.886, 7.628, 7.846], [1.308, 4.886, 8.133], [3.892, 4.642, 11.645], [1.488, 6.407, 10.312], [9.919, 5.189, 6.339], [6.634, 0.181, 9.685], [10.419, 5.334, 12.692], [6.574, 5.019, 8.247], [10.076, 2.051, 8.844], [5.82, 3.424, 5.923], [1.826, 2.582, 10.218], [6.906, 0.906, 11.077], [3.946, 2.089, 17.186], [1.585, 8.587, 14.064], [6.456, 7.503, 5.565], [4.203, 1.534, 10.182], [8.077, 4.657, 11.926], [7.07, 8.876, 7.779], [1.687, 7.78, 12.609], [6.727, 4.087, 11.217], [6.566, 4.84, 9.812], [9.678, 4.563, 11.54], [6.485, 0.665, 14.021], [9.604, 10.021, 10.742], [3.097, 2.569, 7.956], [2.08, 8.963, 5.76], [1.762, 10.338, 6.59], [2.645, 7.499, 6.241], [8.332, 1.097, 7.24], [2.472, 10.2, 8.034], [7.482, 9.965, 5.42], [10.321, 6.966, 8.29], [2.756, 8.626, 10.336], [4.007, 6.961, 5.552], [0.529, 5.831, 9.203], [6.952, 2.24, 13.982], [2.395, 1.121, 5.836], [9.423, 10.005, 9.128], [3.795, 4.172, 10.074], [0.201, 0.15, 6.92], [9.241, 6.435, 7.168], [7.943, 5.784, 7.86], [0.339, 2.072, 10.279], [3.154, 8.936, 8.768], [9.666, 8.647, 11.466], [3.328, 2.685, 9.545], [5.884, 4.93, 5.267], [5.472, 3.587, 22.263], [5.474, 7.088, 22.256], [8.0, 0.094, 22.457], [0.02, 7.083, 20.158], [7.997, 7.092, 22.454], [4.215, 0.087, 23.84], [5.491, 0.08, 20.156], [9.465, 3.59, 23.852], [2.745, 7.084, 22.447], [3.847, 9.539, 17.534], [6.194, 4.739, 16.069], [0.225, 0.1, 22.259], [1.213, 7.451, 18.409], [1.324, 5.417, 20.391], [4.217, 3.585, 23.846], [8.635, 0.132, 16.5], [2.667, 8.851, 18.987], [5.505, 1.839, 24.22], [10.232, 1.014, 16.025], [0.221, 3.587, 22.269], [9.466, 7.09, 23.841], [7.824, 5.301, 19.102], [0.013, 3.563, 20.125], [3.066, 1.833, 24.275], [1.391, 8.77, 20.66], [1.395, 1.939, 20.62], [0.257, 8.842, 24.203], [6.407, -0.341, 18.379], [1.634, 8.838, 22.736], [0.223, 7.086, 22.259], [2.749, 0.09, 22.45], [3.067, 8.835, 24.261], [9.205, 5.286, 20.546], [0.03, 0.222, 20.086], [5.23, 3.366, 20.18], [6.327, 5.365, 20.601], [8.316, 5.345, 24.274], [9.469, 0.091, 23.844], [5.476, 0.097, 22.261], [1.63, 1.837, 22.749], [1.428, 10.172, 13.759], [5.505, 8.838, 24.208], [4.179, 9.021, 20.338], [6.882, 5.34, 22.746], [7.388, 3.303, 15.616], [7.997, 3.591, 22.466], [4.222, 1.573, 19.956], [3.067, 5.34, 24.272], [5.282, 7.233, 20.156], [6.884, 8.842, 22.744], [6.439, 3.678, 18.645], [1.506, 0.084, 18.687], [7.993, 8.73, 18.819], [6.683, 1.775, 20.579], [4.214, 7.085, 23.836], [1.629, 5.335, 22.748], [8.318, 8.841, 24.272], [2.22, 5.429, 18.242], [0.256, 5.342, 24.22], [6.881, 1.841, 22.751], [9.409, 1.914, 20.267], [3.416, 5.301, 16.685], [3.69, 6.916, 18.97], [9.237, 3.717, 15.332], [3.718, 4.131, 19.177], [6.716, 8.778, 20.599], [6.573, 7.07, 18.605], [1.202, 3.49, 18.396], [8.318, 1.84, 24.28], [5.505, 5.339, 24.212], [0.257, 1.837, 24.223], [2.746, 3.586, 22.463], [1.918, 5.446, 14.429], [10.306, 3.819, 16.961], [7.82, -0.152, 14.519], [9.121, 6.865, 18.581], [8.849, 7.333, 13.299], [8.64, 8.64, 16.811], [7.302, 1.691, 16.832], [7.921, 2.034, 18.914], [9.856, 1.486, 13.562], [4.719, 3.913, 17.23], [2.909, 8.19, 14.889], [8.98, 0.155, 18.53], [0.304, 7.921, 14.87], [10.327, 7.322, 16.845], [3.344, 1.001, 12.384], [2.27, 0.453, 16.131], [4.906, 7.385, 16.316], [0.692, 5.528, 16.783], [5.208, 0.357, 14.938], [5.234, 0.602, 16.975], [3.033, 3.767, 12.67], [9.015, 3.778, 18.427], [2.66, 2.17, 18.941], [9.422, 8.858, 20.233]]}, "run_times": ["melt and quench of 2 cells with the learned potential PET-MAD, 64 runs (168 atoms): 2,081 to 5,093 s each on 4 vCPUs (AMD EPYC, Intel Xeon).", "r²SCAN relaxation, 127 runs (168 atoms): 87 to 958 s each on 16 vCPUs (AMD EPYC, Intel Xeon).", "HSE06 single point, 4 runs (168 atoms): 447 to 773 s each on 16 vCPUs (AMD EPYC, Intel Xeon)."]}